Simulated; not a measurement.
{"formula": "La5C2I9", "space_group": "P-1", "property": "relaxed structure and formation energy", "method": {"name": "r²SCAN+rVV10", "program": "our DFT code"}, "notes": ["A learned potential took the relaxation's first steps, and DFT finished it. No distortion of lower symmetry was looked for, except any that an order of spins or orbitals brings, so the crystal may be unstable against one.", "The values with spin–orbit coupling rest on a further run, with no atom moved. All the others leave it out. In our tests on six compounds, our DFT code and VASP differed by 0.01 eV per atom on average in the coupling's effect on the formation energy.", "The hull is built from a list of measured and predicted phases of these elements, in the same method. Most of those were relaxed by a learned potential and then loosely by DFT, which in a few left the potential's cell as it was.", "A label such as La1 counts that element's sites, in the structure's order.", "The formation energy is relative to double hcp La, graphite and solid I₂.", "The gap of a halide in r²SCAN+rVV10 is typically 25 to 35% too narrow, by our tests."], "values": {"formation_energy_eV_per_atom": -1.541, "energy_above_hull_meV_per_atom": 0, "cohesive_energy_eV_per_atom": 4.64, "band_gap_eV": 1.55, "gap_is_direct": true, "least_direct_gap_eV": 1.55, "density_g_per_cm3": 5.43, "volume_Å3_per_atom": 35.59, "magnetic_order": "none", "formation_energy_with_spin_orbit_eV_per_atom": -1.527, "band_gap_with_spin_orbit_eV": 1.54, "least_direct_gap_with_spin_orbit_eV": 1.54, "dimensions_of_bonding": 3, "is_polar": false, "nearest_neighbours_Å": {"C–C": 1.47, "La–C": 2.34, "La–I": 3.19}, "neighbours": {"La1": "1 C at 2.34 Å and 7 I at 3.23 to 3.75 Å [1 more C at 3.80 Å]", "La2": "1 C at 2.37 Å, 7 I (6 at 3.19 to 3.56 and 1 at 4.33 Å) and 3 La (1 at 3.82, 1 at 3.86 and 1 at 4.01 Å) [1 more C at 3.82 Å]", "La3 and La5": "2 C at 2.46 to 2.53 Å (34° apart) and 6 I at 3.28 to 3.50 Å", "La4": "2 C at 2.52 and 2.53 Å (34° apart), 7 I (5 at 3.33 to 3.41 and 2 at 3.84 to 3.86 Å) and 2 La at 3.82 and 3.88 Å", "C1 and C2": "1 C at 1.47 Å and 4 La at 2.34 to 2.53 Å", "I1, I8 and I9": "4 La at 3.33 to 3.56 Å", "I2": "5 La (4 at 3.28 to 3.86 and 1 at 4.33 Å)", "I3": "3 La (1 at 3.19, 1 at 3.33 and 1 at 3.75 Å, the nearest two 72° apart)", "I4": "4 La (3 at 3.37 to 3.42 and 1 at 3.84 Å)", "I5, I6 and I7": "3 La at 3.23 to 3.47 Å"}, "lowest_mixture_of_other_formulas": [{"formula": "La12C6I17", "space_group": "C2/c", "share_of_atoms": 0.691, "formation_energy_eV_per_atom": -1.428, "structure_is_from": "the Materials Project"}, {"formula": "LaI3", "space_group": "Cmcm", "share_of_atoms": 0.303, "formation_energy_eV_per_atom": -1.773, "structure_is_from": "the Materials Project"}, {"formula": "C", "share_of_atoms": 0.007}], "energy_above_that_mixture_meV_per_atom": -18}, "structure": {"cell": {"a": 8.065, "b": 10.125, "c": 14.414, "alpha": 79.14, "beta": 80.71, "gamma": 85.02}, "sites": [["La", "2i", 0.0498, 0.4663, 0.3259], ["La", "2i", 0.1593, 0.0335, 0.8029], ["La", "2i", 0.1798, 0.6444, 0.8613], ["La", "2i", 0.2228, 0.1359, 0.2365], ["La", "2i", 0.2391, 0.8403, 0.5794], ["C", "2i", 0.0424, 0.7235, 0.717], ["C", "2i", 0.0938, 0.8461, 0.742], ["I", "2i", 0.0936, 0.1519, 0.0243], ["I", "2i", 0.1166, 0.1611, 0.5035], ["I", "2i", 0.1971, 0.8131, 0.2256], ["I", "2i", 0.2038, 0.4923, 0.0884], ["I", "2i", 0.2543, 0.557, 0.4969], ["I", "2i", 0.2574, 0.3599, 0.7723], ["I", "2i", 0.4258, 0.8502, 0.9271], ["I", "2i", 0.4607, 0.3452, 0.3016], ["I", "2i", 0.4955, 0.0562, 0.6345]], "relaxed_in": "r²SCAN+rVV10", "before_relaxation": {"source": "a calculated one from the Materials Project", "space_group": "P-1", "cell": {"a": 8.148, "b": 10.249, "c": 14.567, "alpha": 79.46, "beta": 80.61, "gamma": 85.26}, "sites": [["La", "2i", 0.0503, 0.4635, 0.3249], ["La", "2i", 0.1588, 0.0311, 0.8025], ["La", "2i", 0.1761, 0.6462, 0.8603], ["La", "2i", 0.2214, 0.1357, 0.2383], ["La", "2i", 0.2372, 0.8393, 0.5809], ["C", "2i", 0.0412, 0.7242, 0.7174], ["C", "2i", 0.0929, 0.8459, 0.742], ["I", "2i", 0.0947, 0.15, 0.0262], ["I", "2i", 0.1194, 0.1574, 0.4993], ["I", "2i", 0.1923, 0.8177, 0.2279], ["I", "2i", 0.2002, 0.4933, 0.0871], ["I", "2i", 0.2491, 0.5591, 0.4976], ["I", "2i", 0.2497, 0.361, 0.7724], ["I", "2i", 0.4244, 0.8495, 0.9232], ["I", "2i", 0.4609, 0.346, 0.3009], ["I", "2i", 0.4939, 0.0544, 0.6349]]}}, "notes_on_the_results": {"notes": ["Through its 1 to 2 C and 6 to 7 I, each La shares faces with 3 to 4 La, edges with 2 to 4 La, and corners with 4 to 7 La.", "Another structure of this formula, one from the Materials Project in space group Pbca, lies 9 meV per atom above the crystal.", "The relaxed crystal is itself among the listed phases, one from the Materials Project, and the Materials Project or the COD lists a sample in its space group.", "No moments survive from a start with parallel spins.", "The band gap is direct, at the zone-boundary point k = (0.5, 0.5, 0). The valence bands are as high at the zone-boundary point k = (0, 0.5, 0), to within 0.01 eV. Here k is in the reciprocal axes of the conventional cell."], "on_the_method": {"known_error": "On compounds with a large volume per atom in our tests, it missed measured formation enthalpies by 0.06 eV per atom and volumes by 1.7% on average. Its competing phases and elements may have used any of our builds. Put on one zero, their energies agreed within 0.13 meV per atom in nine of ten, but about one magnetic run in fifty ended in another state."}}, "run_times": {"relaxation_and_ground_state": ["The learned potential PET-MAD, first guess at the structure, which DFT may not use (32 atoms): 20 s on 4 vCPUs (Intel Xeon).", "Our DFT code, r²SCAN+rVV10 single point, 2 runs (32 atoms): 15 s (8 k-points) and 25 s (12 k-points, spin-polarised) on 16 vCPUs (AMD EPYC).", "Our DFT code, r²SCAN+rVV10 relaxation, 2 runs (32 atoms): 41 s (40 k-points, 2 steps) and 48 s (12 k-points, 7 steps) on 16 vCPUs (AMD EPYC).", "Our DFT code, r²SCAN+rVV10 single point with band energies, 2 runs (32 atoms, 12 k-points): 48 s (bands at 38 k-points) and 72 s (bands at 77 k-points) on 16 vCPUs (AMD EPYC).", "Our DFT code, r²SCAN+rVV10+SOC single point with band energies (32 atoms, 8 k-points, bands at 13 k-points): 93 s on 16 vCPUs (AMD EPYC).", "Together these used 93 vCPU-minutes."]}}